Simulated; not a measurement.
{"material": "amorphous Co₆₅B₂₅Si₁₀", "nominal_atomic_percent": {"B": 25.0, "Co": 65.0, "Si": 10.0}, "how_its_cells_were_made": "The learned potential PET-OMat-S 1.0 cooled 4 melts of about 100 atoms (starting temperature 2400 to 2600 K) at 66 to 73 K/ps, with its pressure corrected to DFT's, to 45% of their starting temperature, and then to 300 K in a few ps. VASP, in r²SCAN at one k-point, with collinear spin from a ferromagnetic start, then relaxed each glass's atoms and volume at 0 K. So fast a quench leaves more disorder than a real glass has, and the composition may really crystallise or unmix.", "cell": "Number 1 of 4. One cell's values scatter about the glass's.", "atoms_in_the_cell": {"B": 25, "Co": 65, "Si": 10}, "structure": {"method": "A learned potential's quench, relaxed in r²SCAN by VASP.", "cubic_cell_side_angstrom": 9.807, "positions_angstrom": {"B": [[4.83, 1.32, 7.29], [1.5, 1.92, 6.17], [8.11, 1.64, 0.76], [4.24, 0.8, 4.35], [5.89, 3.72, 4.24], [6.55, 5.55, 4.23], [0.7, 7.55, 7.4], [7.2, 9.77, 3.22], [3.23, 3.69, 4.75], [2.13, 3.03, 9.67], [3.13, 6.55, 4.71], [7.87, 5.29, 7.35], [4.89, 2.79, 1.34], [8.26, 2.11, 5.04], [7.05, 8.04, 6.26], [1.63, 8.56, 6.25], [7.18, 3.71, 7.85], [3.67, 2.17, 0.16], [6.96, 7.61, 9.72], [6.54, 6.49, 7.01], [6.48, 2.85, 2.62], [4.13, 8.1, 9.05], [9.6, 1.05, 9.42], [4.01, 8.4, 7.12], [9.32, 5.56, 1.08]], "Co": [[2.41, 6.63, 6.53], [7.69, 9.58, 9.66], [8.19, 7.18, 8.1], [3.9, 4.68, 6.51], [3.41, 8.71, 0.99], [5.92, 8.23, 8.06], [2.54, 1.83, 4.36], [0.68, 2.93, 8.23], [0.25, 2.71, 4.59], [9.49, 0.08, 1.42], [8.76, 4.58, 9.13], [6.28, 1.58, 4.15], [6.43, 1.09, 1.66], [6.85, 1.96, 6.56], [3.85, 1.01, 1.94], [6.07, 1.23, 8.84], [2.01, 9.23, 2.84], [3.04, 2.46, 7.92], [6.24, 5.42, 8.66], [6.28, 4.58, 6.09], [8.12, 3.8, 1.66], [8.34, 6.16, 3.02], [6.46, 3.33, 0.13], [9.24, 8.33, 6.12], [4.42, 2.91, 3.28], [3.15, 0.43, 6.41], [5.04, 9.14, 3.22], [5.14, 6.83, 0.62], [3.24, 8.57, 4.81], [4.51, 5.24, 4.2], [1.27, 4.67, 0.52], [3.98, 4.24, 9.74], [5.01, 7.07, 5.84], [2.44, 2.99, 1.85], [0.89, 6.61, 2.2], [9.21, 8.53, 3.36], [3.26, 7.11, 2.78], [0.89, 0.1, 4.95], [9.76, 9.06, 8.62], [8.23, 2.19, 8.61], [8.44, 1.7, 2.96], [2.31, 8.39, 8.29], [4.57, 2.46, 5.68], [8.73, 3.65, 6.49], [2.08, 4.98, 3.81], [0.62, 6.61, 9.17], [4.16, 6.34, 8.1], [8.91, 7.59, 0.79], [7.01, 8.3, 1.87], [0.16, 5.67, 7.05], [1.85, 0.92, 0.29], [0.13, 2.55, 0.83], [7.92, 0.15, 5.07], [5.48, 9.59, 5.8], [3.91, 0.35, 8.82], [5.86, 4.65, 2.23], [2.79, 6.51, 0.26], [7.02, 7.93, 4.26], [5.24, 3.28, 7.89], [7.31, 5.87, 0.87], [7.87, 3.92, 4.07], [8.02, 6.18, 5.54], [1.75, 3.88, 6.11], [1.1, 7.27, 4.56], [9.37, 1.26, 6.65]], "Si": [[1.25, 8.38, 0.74], [5.49, 9.25, 0.46], [1.47, 0.67, 7.83], [3.54, 5.01, 2.01], [5.58, 6.85, 2.88], [7.63, 9.74, 7.43], [2.16, 4.84, 8.21], [0.35, 4.08, 2.6], [0.95, 1.45, 2.76], [0.09, 5.06, 4.85]]}}, "density": {"method": "The volume that VASP's r²SCAN gave after the learned potential's quench.", "known_error": "Against 31 measured amorphous metals it was 3% high on average, and its root-mean-square error in a change was 9%.", "g_per_cm3": 7.71}}